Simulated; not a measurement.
{"formula": "ScAlTeO6", "space_group": "P-31c", "property": "point defect", "of": {"defect": "Mg on Al's site"}, "method": {"name": "HSE06 supercell at one k-point, with the atoms held where r²SCAN left them after a search in PBEsol, and corrected for its size", "program": "VASP 6.6.1, with our DFT code for the band gap and the permittivities, and pydefect 0.10.1 for the correction", "known_error": "Only two deep acceptors' levels were checked, which were 0.06 and 0.13 eV deeper than measured; it binds localised holes less deeply than our study in r²SCAN, by up to 2 eV in the widest gaps."}, "notes": ["Charges from +1 to −1 were calculated, in a supercell of 72 atoms whose images lie 9.9 Å apart. There, at one mean-value k-point, away from Γ, VASP relaxed nine defect structures with PBEsol, and then, with r²SCAN, the best at each charge that the defect held. A relaxation stops, often at its first step in the second functional, once it is predicted to gain under 4 meV more in the first or 8 meV in the second, and that gain is counted. One that runs out of steps may have up to 50 meV left. The size correction (after Kumagai and Oba) uses a static permittivity of 13.3 to 13.4 by axis.", "Only the nearest neighbours are listed, so longer bonds may be left out.", "The remaining notes are on the crystal's structure and ground state.", "The gap in r²SCAN is typically 20 to 30% too narrow, by our tests."], "caution": "Some of these results are doubtful; see the notes after them.", "structure": {"cell": {"a": 4.957, "c": 9.149}, "sites": [["Sc", "2b", 0, 0, 0], ["Al", "2c", "1/3", "2/3", 0.25], ["Te", "2d", "2/3", "1/3", 0.25], ["O", "12i", 0.0026, 0.355, 0.1361]], "relaxed_in": "r²SCAN", "starting_structure": "a calculated one from the Alexandria database"}, "values": {"host_band_gap_eV": 5.29, "stable_charges": [0, -1], "further_charges_may_be_stable": true, "transition_levels": [{"charges": "0/-1", "above_valence_band_eV": 0.76, "below_conduction_band_eV": 4.53}]}, "ground_state": {"method": "r²SCAN", "program": "our DFT code", "energy_above_hull_meV_per_atom": 24, "magnetic_order": "none"}, "notes_on_the_results": {"notes": ["VASP then ran HSE06 on two of the defect's structures and on the perfect cell, with the atoms held. Those are the states that were stable in r²SCAN or might become so, and the hybrid hasn't tested any other charge. The valence-band top is the perfect cell's highest level, moved by r²SCAN's step from its k-point to the true top, and the gap of 5.3 eV is HSE06's by our DFT code. These values leave out spin–orbit coupling, which hardly changes the ground state's gap.", "As the Fermi level rises through the gap, the defect's charge goes from 0 to −1. (0/−1) lies 0.76 eV above the valence-band top and 4.53 eV below the conduction-band bottom. No positive state was found to be stable in the gap (but no starting structure put a second hole into the first one's distortion).", "Counting from the valence-band top, the study from r²SCAN's energies, in the same gap, has (0/−1) at 1.21 eV. That study's energy at a charge of 0 isn't plain r²SCAN's, whose self-interaction tends to spread a carrier. The trapped hole's energy is taken from its orbital, as calculated in the same structure without that carrier.", "At a charge of −1, it has 6 O at 2.02 Å, where Al had 6 O at 1.90 Å. At a charge of 0, with one unpaired electron and 71% of the atoms' spin on one O, it has 6 O at 1.99 to 2.06 Å, where Al had 6 O at 1.90 Å.", "At a charge of 0, HSE06 leaves a force of 0.8 eV/Å, net of any in the perfect cell, on an atom, so that state might gain up to some tenths of an eV by relaxing. With self-interaction taken out, the study in r²SCAN traps a hole 1.21 eV from the valence-band top, at a charge of 0. Methods can differ by half an eV or more on such a carrier, even on one structure.", "HSE06 often makes so wide a gap too narrow, by a few tenths of an eV or, in the widest, by over 2 eV, so levels may lie further from one edge or both than is given, and one just inside the true gap may be missed."]}, "run_times": {"this_property": ["Our DFT code, r²SCAN single point (18 atoms, 75 k-points): 7 s on 4 vCPUs (AMD EPYC).", "Our DFT code, HSE06 single point with band energies (18 atoms, 32 k-points, bands at 3 k-points): 35 s on 16 vCPUs (AMD EPYC).", "Our DFT code, r²SCAN single point with band energies (18 atoms, 144 k-points, bands at 4 k-points): 12 s on 4 vCPUs (AMD EPYC).", "Our DFT code, r²SCAN DFPT Γ-point phonons, permittivity and Born charges with their ground state (18 atoms, 75 k-points, further k-points of its own for the field's response): 35 s on 16 vCPUs (AMD EPYC).", "pydefect, finite-size charge corrections, 13 runs: 1 to 3 s each on 4 vCPUs (AMD EPYC), summing to 27 s.", "Its runs, timed or not, include those on the perfect crystal, and the semilocal search for the defect's structures."]}}